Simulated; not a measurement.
{"title": "Diffusion of In through Nb₄N₃, by Nb vacancies", "series": ["Guests in Nb₄N₃, on the Nb site", "In in conducting nitrides, on a metal's site"], "method": "Plane-wave PAW DFT in our DFT code, in a neutral periodic cell of the ideal crystal, of fixed size, at 0 K, with no zero-point energy or spin–orbit coupling. The learned potentials PET-MAD-S 1.6 and PET-OMat-S 1.0 proposed starting structures, and give none of the values. r²SCAN relaxed them with quicker settings: a 2×2×2 k-mesh, a smearing of 0.2 eV, coarser grids, larger cores for a host's late metals, and plane waves that fade out around 390 eV. r²SCAN's energies are single points at those structures, on a 6×6×6 mesh (interpolated from a coarser one) with that cutoff at 510 eV and a search for lower electronic and magnetic states, and are extrapolated from a smearing of 0.1 eV to none. PBEsol, RPBE and optB86b-vdW gave single points on the coarse mesh, with spin only where r²SCAN has moments and with those structures stretched to each one's own lattice, and take r²SCAN's correction for the mesh.", "search": "As the barrier was high, each potential led a search of its own. In the one that is kept, the potential found 34 forms and tried 152 paths between them. Over both, r²SCAN made 42 relaxations, screened the saddles that could matter by single points, and made 30 climbing-image elastic bands, from bent starts. No saddle's vibrations were calculated. The search allows one vacancy, within 5.5 Å of the guest, and at most one host atom on a wrong site, so it leaves out clusters of vacancies. This is diffusion through the perfect lattice, while in a real film grain boundaries are often much faster.", "definitions": "The migration barrier is the highest saddle of the lowest path found on which the guest can travel without end, over the defect's lowest form. The pair has to travel as a whole, so the vacancy must also get round the guest, or leave it and come back. A binding energy is positive where the two attract. The activation energies are the highest saddle over the lone guest on its site, with and without the cost of making the vacancy, and hold at low temperature while few guests are paired. But where a vacancy costs less than the binding energy, most guests on these sites are paired in equilibrium, so the one with equilibrium vacancies counts from the pair, and equals the migration barrier. Clusters aren't allowed for. A guest that prefers another sort of site has to pay that difference too. A removed host atom goes to a reservoir at either of two limits. Each is where the host meets that pure element (body-centred cubic Nb; N₂ gas) or, if that comes first, where the other element's vacancies cost nothing. Each method has its own limits, which are named as in r²SCAN. These are outer bounds, which ignore antisites, the host's other compounds and any that the guest would form. A relaxation volume is by how much the defect would swell the crystal at a fixed shape (which the bulk modulus also assumes), and directions are on the conventional cell's three axes.", "known_errors": "Against measurements, the main method's activation energies with equilibrium vacancies, taken at a pure element's chemical potential or midway between the two and not at these records' narrower limits, were 51% off on average (2.25 eV, and at worst 101% too high, for Mo in MoSi₂) for 10 cases in TiC, ZrC, NbC, NiAl, MoSi₂, TiSi₂, CoSi₂ and TiN, and 9 were too high. That misses our mark for the values. The other functionals erred alike. The cell's size and the search's limits explain a part. The rest, which wasn't tested, is probably that real samples are off stoichiometry, and diffuse by clusters of defects or along boundaries. So diffusion in a real film may be many decades faster. The barrier wasn't checked apart from the other terms. In tests, a final mesh 1.6 times as dense moved 9 barriers by 0.01 eV on average (0.4% of their size, and 0.03 eV at most), and 21 vacancies' formation energies by 0.03 eV on average (1.4% of their size, and 0.13 eV at most). Cells of twice the size moved 14 barriers by 0.09 eV on average (3.0% of their size, and 0.39 eV at most), and 12 vacancies' formation energies by 0.07 eV on average (2.3% of their size, and 0.29 eV at most). VASP in our DFT code's place moved 7 barriers by 0.01 eV on average (0.3% of their size, and 0.02 eV at most), and 4 vacancies' formation energies by 0.01 eV on average (0.3% of their size, and 0.02 eV at most). The search can miss a lower path or form. Of 53 routes that a test searched again, twice as hard and with other potentials, 4 ended with a saddle or a resting form over 0.1 eV lower, and 2 with one that much higher, by up to 23% of the barrier. Binding energies are less sure in proportion. The denser mesh moved 7 of them by 0.03 eV on average (9% of their size, and 0.06 eV at most), and the larger cells moved 10 by 0.04 eV (10%, and 0.14 eV at most).", "doubts": ["Some of these results are doubtful; see the notes after them."], "host": {"name": "Nb₄N₃", "structure": "Nb₄N₃ type, which is rock salt with ordered vacancies on a quarter of the nitrogen sites", "space_group": "I4/mmm (139)", "r²SCAN lattice constants, Å": [4.396, 4.396, 8.615], "r²SCAN bulk modulus, GPa": 299, "supercell": "112 sites, at least 12.31 Å from their images", "formation energy, eV per atom": {"r²SCAN": -1.13, "PBEsol": -1.17, "RPBE": -0.84, "optB86b-vdW": -1.16}, "r²SCAN mean Bader charges, e": {"Nb": 1.36, "N": -1.82}, "r²SCAN chemical potentials, in eV from the pure elements'": {"Nb-rich (where N vacancies cost nothing)": {"Nb": -0.1, "N": -2.51}, "N-rich (where Nb vacancies cost nothing)": {"Nb": -1.73, "N": -0.34}}}, "values": {"migration barrier, eV": {"r²SCAN": 3.7, "PBEsol": 3.79, "RPBE": 3.64, "optB86b-vdW": 3.76}, "vacancy's formation energy, eV": {"against pure Nb": {"r²SCAN": 1.73, "PBEsol": 2.21, "RPBE": 1.45, "optB86b-vdW": 2.07}, "Nb-rich (where N vacancies cost nothing)": {"r²SCAN": 1.63, "PBEsol": 2.2, "RPBE": 1.37, "optB86b-vdW": 2.05}, "N-rich (where Nb vacancies cost nothing)": {"r²SCAN": 0.0, "PBEsol": 0.16, "RPBE": 0.0, "optB86b-vdW": 0.04}}, "activation energy with equilibrium vacancies, eV": {"Nb-rich (where N vacancies cost nothing)": {"r²SCAN": 4.74, "PBEsol": 5.27, "RPBE": 4.31, "optB86b-vdW": 5.04}, "N-rich (where Nb vacancies cost nothing)": {"r²SCAN": 3.7, "PBEsol": 3.79, "RPBE": 3.64, "optB86b-vdW": 3.76}}, "binding energy of the lowest pair, eV": {"r²SCAN": 0.58, "PBEsol": 0.71, "RPBE": 0.69, "optB86b-vdW": 0.77}, "activation energy at a fixed concentration of vacancies, eV": {"r²SCAN": 3.11, "PBEsol": 3.07, "RPBE": 2.94, "optB86b-vdW": 3.0}, "the path's highest hop that moves the guest": {"in which": "an atom of Nb moves 3.05 Å and the guest moves 1.06 Å", "its top over the lowest pair, eV": {"r²SCAN": 3.69, "PBEsol": 3.79, "RPBE": 3.64, "optB86b-vdW": 3.76}}, "directions": "That barrier is for travel within the (0 0 1) plane or any equivalent. A vacancy that goes further than 5.5 Å from the guest wasn't tried, and might open more directions at that barrier."}, "rates": {"about": "Each is log₁₀ of a rate in s⁻¹, as ν exp(−E/kT) with that functional's energy. ν is 8.1 THz, the frequency in a sine-shaped well of the limiting hop's r²SCAN height, length and mass. That leaves out the entropy and the number of equivalent hops, which can add two or more decades, and an error of 0.1 eV is 0.75 decades at 400 °C.", "one pair's passages over the highest saddle": {"100 °C": {"r²SCAN": -37.0, "PBEsol": -38.2, "RPBE": -36.2, "optB86b-vdW": -37.9}, "400 °C": {"r²SCAN": -14.8, "PBEsol": -15.4, "RPBE": -14.3, "optB86b-vdW": -15.3}, "800 °C": {"r²SCAN": -4.5, "PBEsol": -4.9, "RPBE": -4.2}}}, "the lowest form, in r²SCAN": {"form": "The guest lies off the sites, 1.39 Å from the nearest. Empty or shared sites: Nb (1.4 Å from the guest), N (1.6 Å from the guest), Nb (1.6 Å from the guest). An atom of N (3.4 Å from the guest) lies off the sites, 2.13 Å from an atom of Nb.", "guest's nearest atoms' distances, Å": {"N": [2.73, 2.73, 2.84, 2.84, 3.03, 3.42, 3.54], "Nb": [2.8, 2.8, 2.85, 2.85, 3.18, 3.25, 3.42]}, "guest's Bader charge, e": 0.17, "guest's Bader volume, Å³": 20.3, "guest's moment, μB": 0.0, "relaxation volume, Å³": -0.3, "atoms around the guest (x y z from it, Å)": "N 2.34 -1.06 -0.92; N -2.34 -1.06 -0.93; Nb -2.40 1.13 -0.90; Nb 2.40 1.13 -0.90; N 2.26 1.16 1.27; N -2.26 1.16 1.27; Nb 2.30 -1.04 1.32; Nb -2.30 -1.04 1.32; N 0.00 -1.03 -2.85; Nb 0.00 1.03 -3.01; Nb 0.00 -3.02 1.21; N 0.00 -3.30 -0.90; Nb 0.00 3.31 -0.86"}, "the highest saddle, in r²SCAN": {"on a hop in which": "an atom of N moves 2.98 Å and the guest moves 1.14 Å", "guest's nearest atoms' distances, Å": {"N": [2.16, 2.49, 2.59], "Nb": [2.76, 2.76]}, "guest's Bader charge, e": 0.55, "guest's Bader volume, Å³": 17.4, "guest's moment, μB": 0.0, "relaxation volume, Å³": 2.4, "atoms around the guest (x y z from it, Å)": "N -0.26 0.01 -2.15; N -2.21 0.97 0.61; N 2.31 0.99 0.64; Nb 2.36 -1.26 0.69; Nb -2.34 -1.27 0.75; Nb 2.24 0.90 -1.54; Nb -2.27 0.90 -1.60; N 0.03 0.97 2.80; Nb 0.02 -1.21 2.74; N -2.37 -1.29 -1.47; N 2.32 -1.25 -1.56; N 0.02 3.14 0.62"}, "path": {"about": "Energies here are r²SCAN's with the quicker settings, over form A, which is the lowest with the final ones. These hops can be repeated without end, and each round advances the guest by 3.11 Å along [1 1 0] on average.", "forms": {"A": {"energy, eV": 0.0, "form": "The guest lies off the sites, 1.39 Å from the nearest. Empty or shared sites: Nb (1.4 Å from the guest), N (1.6 Å from the guest), Nb (1.6 Å from the guest). An atom of N (3.4 Å from the guest) lies off the sites, 2.13 Å from an atom of Nb."}, "B": {"energy, eV": 0.35, "form": "The guest lies off the sites, 1.44 Å from the nearest. Empty sites: Nb (1.4 Å from the guest), Nb (1.7 Å from the guest)."}, "C": {"energy, eV": 0.26, "form": "The guest is on a site of Nb, 0.46 Å from its centre. Empty site: Nb (3.7 Å from the guest)."}, "D": {"energy, eV": 1.75, "form": "The guest is on a site of Nb, 0.25 Å from its centre. Empty or shared sites: N (2.0 Å from the guest), N (2.4 Å from the guest), Nb (2.8 Å from the guest). An atom of N (2.2 Å from the guest) lies off the sites, 2.08 Å from an atom of Nb. An atom of N (2.5 Å from the guest) lies off the sites, 2.12 Å from an atom of Nb."}, "E": {"energy, eV": 0.48, "form": "The guest is on a site of Nb, 0.42 Å from its centre. Empty or shared sites: N (1.7 Å from the guest), Nb (2.8 Å from the guest). An atom of N (2.3 Å from the guest) lies off the sites, 2.09 Å from an atom of Nb."}, "F": {"energy, eV": 1.9, "form": "The guest is on a site of Nb, 0.4 Å from its centre. Empty or shared sites: N (1.9 Å from the guest), Nb (4.1 Å from the guest). An atom of N (2.6 Å from the guest) lies off the sites, 2.13 Å from an atom of Nb."}}, "hops": [{"from": "A", "to": "B", "in which": "an atom of N moves 3.07 Å", "top, eV": 2.6}, {"from": "B", "to": "C", "in which": "an atom of Nb moves 3.05 Å and the guest moves 1.06 Å", "top, eV": 3.77}, {"from": "C", "to": "B", "in which": "an atom of Nb moves 3.05 Å and the guest moves 1.06 Å", "top, eV": 3.77}, {"from": "B", "to": "A", "in which": "an atom of N moves 3.07 Å", "top, eV": 2.6}, {"from": "A", "to": "D", "in which": "an atom of N moves 2.98 Å and the guest moves 1.14 Å", "top, eV": 3.7}, {"from": "D", "to": "E", "in which": "an atom of N moves 3.1 Å", "top, eV": 3.42}, {"from": "E", "to": "F", "in which": "an atom of Nb moves 2.88 Å", "top, eV": 3.63}, {"from": "F", "to": "A", "in which": "an atom of Nb moves 3.04 Å", "top, eV": 3.6}]}, "notes_on_the_results": {"doubts": ["The host's atoms are arranged otherwise in the lowest pair than round the lone vacancy. The other methods take r²SCAN's choice for each, which may itself make their binding energies differ."]}, "run_times": ["r²SCAN relaxation of the perfect supercell, in our DFT code (112 atoms): 61 s on 16 vCPUs (AMD EPYC).", "r²SCAN single points at the full cutoff, on the fine mesh with a search for lower electronic states, and on the coarse mesh, in our DFT code, 2 runs (111 to 112 atoms): 877 to 1,091 s each on 16 vCPUs (AMD EPYC).", "single points in PBEsol, RPBE, optB86b-vdW, in our DFT code, 2 runs (111 to 112 atoms): 123 to 143 s each on 8 vCPUs (AMD EPYC).", "relaxations of a reference crystal or molecule in each functional, in our DFT code, 8 runs (1 to 7 atoms): 7 to 106 s each on 8 vCPUs (AMD EPYC).", "a search for forms and paths with the learned potential PET-OMat-S 1.0, which only proposes structures (111 atoms): 924 s on 8 vCPUs (AMD EPYC).", "a stretch of the search for the lowest path, which is many r²SCAN relaxations and elastic bands, in our DFT code, 2 runs (111 atoms): 306 to 543 s each on one H100.", "a search for forms and paths with the learned potential PET-MAD-S 1.6, which only proposes structures (111 atoms): 2,017 s on 8 vCPUs (AMD EPYC).", "r²SCAN single points at the full cutoff, on the fine mesh with a search for lower electronic states, and on the coarse mesh, in our DFT code, 7 runs (111 to 112 atoms): 41 to 71 s each on one H100.", "single points in PBEsol, RPBE, optB86b-vdW, in our DFT code, 2 runs (111 to 112 atoms): 12 to 71 s each on one H100.", "a search for single sites' forms with the learned potential PET-OMat-S 1.0, which only proposes structures, 2 runs (111 to 112 atoms): 108 to 933 s each on 4 vCPUs (AMD EPYC, Intel Xeon).", "r²SCAN relaxations of one site, in our DFT code, 2 runs (111 to 112 atoms): 194 to 590 s each on 8 vCPUs (AMD EPYC, Intel Xeon 6975P-C)."]}